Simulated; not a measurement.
{"formula": "V6PtGa", "space_group": "Amm2", "property": "electric field gradients and quadrupole couplings", "method": {"name": "r²SCAN", "program": "dft", "known_error": "These runs use the DFT code's usual PAW data, as the ground state did."}, "notes": ["The gradients are for atoms at rest. Vzz is the tensor's principal value of largest size. A coupling is the size of eQVzz/h, for the isotope's tabulated quadrupole moment Q (Stone, IAEA, INDC(NDS)-0833, 2021). A site's number counts its element's sites in the structure's order.", "Spin–orbit coupling is left out, which can move the gradients at and beside Pt. In our tests it moved some heavy elements' by next to nothing, and Bi's in Bi₂Se₃ by over half.", "We haven't compared a gradient at Pt with measurement, so the known error doesn't cover it.", "The remaining notes are on the crystal's structure and ground state.", "r²SCAN can give a metal moments that are too large, or that the real one lacks, and can choose the wrong order."], "caution": "Some of these results are doubtful; see the notes after them.", "values": {"sites": {"V1": {"Vzz_1e21_V_per_m2": -1.95, "asymmetry": 0.69, "isotope": "51V", "quadrupole_coupling_size_MHz": 2.45, "highest_NQR_line_MHz": 0.5}, "V2": {"Vzz_1e21_V_per_m2": 1.45, "asymmetry": 0.52, "isotope": "51V", "quadrupole_coupling_size_MHz": 1.83, "highest_NQR_line_MHz": 0.38}, "V3": {"Vzz_1e21_V_per_m2": 0.69, "asymmetry": 0.55, "isotope": "51V", "quadrupole_coupling_size_MHz": 0.872, "highest_NQR_line_MHz": 0.181}, "V4": {"Vzz_1e21_V_per_m2": 2.84, "asymmetry": 0.15, "isotope": "51V", "quadrupole_coupling_size_MHz": 3.57, "highest_NQR_line_MHz": 0.763}, "Pt": {"Vzz_1e21_V_per_m2": 0.43, "asymmetry": 0.7, "Vzz_axis": "along a"}, "Ga": {"Vzz_1e21_V_per_m2": -1.1, "asymmetry": 0.14, "isotope": "69Ga", "quadrupole_coupling_size_MHz": 4.56, "highest_NQR_line_MHz": 2.29}}}, "structure": {"cell": {"a": 4.269, "b": 5.884, "c": 8.715}, "sites": [["V", "2a", 0, 0, 0], ["V", "2b", 0.5, 0, 0.2575], ["V", "4d", 0, 0.2484, 0.2457], ["V", "4e", 0.5, 0.2435, 0.0217], ["Pt", "2a", 0, 0, 0.4921], ["Ga", "2b", 0.5, 0, 0.7783]], "relaxed_in": "r²SCAN", "starting_structure": "a calculated one from the Alexandria database"}, "ground_state": {"method": "r²SCAN", "program": "dft", "energy_above_hull_meV_per_atom": 99, "magnetic_order": "ferrimagnetic", "kind_of_order_is_decided_in_this_method": false}, "notes_on_the_results": {"notes": ["At Pt, a coarser mesh of k-points changes the gradient by 24%.", "By Löwdin's projections in the DFT code, Pt's d orbitals hold 8.79 electrons, and dxy + dx²−y² − (dxz + dyz)/2 − dz² is −0.04, with z along the axis of Vzz. These counts move charge from anions to cations, so they compare only between sites with like neighbours, and to about 0.03 electron. A positive imbalance makes Vzz more positive, but uneven p orbitals, which aren't counted, often outweigh it.", "The gradient at Pt is what is left of large parts that cancel.", "At V1, V2, V3, V4 and Ga, a coarser mesh of k-points may change the gradient by up to a quarter, or by 0.04 × 10²¹ V/m² where it is small.", "The gradients are those of the magnetic state, whose order, uneven filling of the orbitals or slight distortion can give a site a gradient or an asymmetry that the structure's symmetry forbids. Where it makes a site's atoms differ, the largest is given. Vzz runs from +0.65 to +0.69 at V3. An NQR line leaves out the hyperfine field of that order, which would split it.", "The remaining notes are on the crystal's structure and ground state.", "Another structure of this formula, one from OQMD in space group Pm-3, lies 90 meV per atom below the crystal."]}, "run_times": {"this_property": ["r²SCAN single point with electric field gradients (8 atoms, 3,640 k-points, spin-polarised): 8.7 min on 16 vCPUs (Intel Xeon).", "r²SCAN single point with electric field gradients on a coarser k-mesh as a check (8 atoms, 1,728 k-points, spin-polarised): 3.5 min on 16 vCPUs (Intel Xeon).", "r²SCAN single point (8 atoms, 768 k-points, spin-polarised): 3.5 min on 16 vCPUs (Intel Xeon).", "Together these used 4.2 vCPU-hours."]}}